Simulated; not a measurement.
{"material": "Fd-3m ScNi₂(100) on I4₁/amd Mo₂N(001)", "family": "joints between two conductors", "design": {"substrate": "Mo2N", "film": "ScNi2", "fit": 1}, "method": "One abrupt interface between two stoichiometric slabs in vacuum, at 0 K, with the film strained to the substrate. Indices are on the axes of each space group's standard setting. Each crystal was relaxed beforehand in r²SCAN+rVV10 in VASP. The learned potential PET-MAD ranked its faces and endings, and with D3 chose the arrangement, and but for magnetic metals and some other magnets set the film's thinning and inner displacements and each slab's far face, which DFT holds as they are. r²SCAN+rVV10 in our DFT code (PAW, 480 eV, dipole correction) relaxed up to 6 Å on each side of the interface, and the same atoms of each slab alone, for up to three pairs of endings. The values are those of the pair with the highest work of separation less the cost of its two cuts, which is the potential's less what the bare slabs gain in DFT.", "check_against_measurements": {"summary": "The works were compared with published values for 30 pairs. The 6 pairs of solid elements, whose values rest on estimated surface energies, were 0.27 J/m² off (root mean square), but the 24 of a metal on a carbide, nitride or boride, mostly measured as liquid drops and then raised by 28% (the median by which the solid metals' calculated surface energies exceed their liquids' measured surface tensions), were 1.3 J/m² too high on average, and their differences hardly beat predicting none (1.15 against 1.26 J/m²). The work functions of 41 faces, nearly all of elements, were 0.31 eV off, and 0.11 eV too low on average. Works between other compounds, and the distance, are unchecked. About a fifth of the library was added after this comparison: most of its magnets, ordered alloys and semimetals, every crystal of over 24 atoms, and those with Pr, Nd or a noble gas.", "properties": {"work of separation": {"bar": "missed, with an error in a change of 1.18 J/m², against a bar of 0.45 and 1.44 for predicting no change", "least_change_taken_as_resolved": "1.45 J/m²"}, "contact potential": {"bar": "missed, with an error in a change of 0.41 eV, against a bar of 0.30 and 0.82 for predicting no change", "least_change_taken_as_resolved": "0.45 eV"}}}, "warnings": ["Nothing tests how far the two crystals would react in time, or whether this interface could be grown. Other faces, endings or oxygen contents can give very different values."], "substrate": {"formula": "Mo2N", "space_group": "I4_1/amd", "lattice_lengths_A": [4.255, 4.255, 7.913], "face": "(001)", "cells_in_the_ending": 1, "outer_planes_before_relaxing": "Mo₂N, Mo₂N at 2.1 Å", "on_the_relaxed_bare_face": "each element's outermost atom lies at a depth of 0.0 Å for N and 0.3 Å for Mo", "bare_work_function_eV": 3.76}, "film": {"formula": "ScNi2", "space_group": "Fd-3m", "lattice_lengths_A": [6.838, 6.838, 6.838], "face": "(100)", "cells_in_the_ending": 1, "outer_planes_before_relaxing": "Ni₂, Sc at 0.9 Å, Ni₂ at 1.7 Å, Sc at 2.6 Å", "on_the_relaxed_bare_face": "each element's outermost atom lies at a depth of 0.0 Å for Ni and 0.5 Å for Sc", "note": "The lattice lengths are the unstrained crystal's, and the bare levels the strained film's.", "bare_work_function_eV": 4.37}, "fit": "4 cells of ScNi₂(100) on 5 of Mo₂N(001), with [011] along [120], in 90.5 Å² and 174 atoms; the film is strained by −1.6% and −1.6% in the plane and +1.8% along its normal", "values": {"work_of_separation_J_per_m2": 3.36, "shortest_distance_across_A": 2.03, "contact_potential_eV": 0.61}, "standard_errors": {"work_of_separation_J_per_m2": 0.13, "contact_potential_eV": 0.26, "shortest_distance_across_A": 0.08}, "definitions": {"work_of_separation_J_per_m2": "The energy to part the interface into two relaxed slabs, with the film still strained.", "shortest_distance_across_A": "The shortest distance between an atom of the substrate and one of the film.", "contact_potential_eV": "The film's work function less the substrate's, on the bare faces that join.", "standard_errors": "Rough allowances for tied endings, a field in a slab, charge in r²SCAN's bands or a semimetal's gap on the k-mesh. They aren't statistical, and leave out the method's own error."}, "search": ["the learned potential PET-MAD, with D3's dispersion, relaxed 48 placings of 3 pairs of endings, and has a work of separation of 3.53 J/m² for this one", "Mo₂N ends, before relaxing and in one cell of its face, in Mo₂N, Mo₂N at 2.1 Å", "ScNi₂ ends, before relaxing and in one cell of its face, in Ni₂, Sc at 0.9 Å, Ni₂ at 1.7 Å, Sc at 2.6 Å"], "other_endings": ["in the same DFT with ScNi₂ ending in Ni, Sc at 0.9 Å, Ni₂ at 1.7 Å, Sc at 2.6 Å (the cut goes through a plane of Ni₂, and leaves it partly filled, with Ni), which ranks 0.01 J/m² behind: contact potential +0.09 eV and work of separation 3.61 J/m², with a bare work function of 3.85 eV for ScNi₂ and Ni–N nearest across (its joined cell's furthest atom, of Ni, moved 2.49 Å; less sure, for a rearranged joined cell)", "in the same DFT with ScNi₂ ending in Sc, Ni₂ at 0.9 Å, Sc at 1.7 Å, Ni₂ at 2.6 Å, which ranks 0.34 J/m² behind: contact potential −0.45 eV and work of separation 3.05 J/m², with a bare work function of 3.31 eV for ScNi₂ and Ni–N nearest across (its joined cell's furthest atom, of Sc, moved 1.00 Å)", "another pair of endings ties with the first, in this ranking or in the potential's alone, so its values could have come first"], "bonding": "shortest distance across 2.03 Å (Ni–N, the film's atom first); contacts within 1.17 times their covalent radii and 0.7 Å of both atoms' shortest: Ni–N 4.4 per nm² at 2.03–2.06 Å, Sc–N 2.2 per nm² at 2.24 Å, Ni–Mo 15.5 per nm² at 2.43–2.76 Å, Sc–Mo 4.4 per nm² at 2.88–2.96 Å", "structure": {"cell_A": [[4.255, 8.51, 0.0], [-8.51, 4.255, 0.0], [0.0, 0.0, 38.4]], "symbols": "Mo N Mo Mo N Mo Mo N Mo Mo N Mo Mo N Mo Mo N Mo Mo N Mo Mo N Mo Mo N Mo Mo N Mo Mo N Mo Mo N Mo Mo N Mo Mo N Mo Mo N Mo Mo N Mo Mo N Mo Mo N Mo Mo N Mo Mo N Mo Mo N Mo Mo N Mo Mo N Mo Mo N Mo Mo N Mo Mo N Mo Mo N Mo Mo N Mo Mo N Mo Mo N Mo Sc Ni Ni Sc Ni Ni Sc Ni Ni Sc Ni Ni Sc Ni Ni Sc Ni Ni Sc Ni Ni Sc Ni Ni Sc Ni Ni Sc Ni Ni Sc Ni Ni Sc Ni Ni Sc Ni Ni Sc Ni Ni Sc Ni Ni Sc Ni Ni Sc Ni Ni Sc Ni Ni Sc Ni Ni Sc Ni Ni Sc Ni Ni Sc Ni Ni Sc Ni Ni Sc Ni Ni Sc Ni Ni Sc Ni Ni Sc Ni Ni Sc Ni Ni", "substrate_atoms": 90, "positions_from_the_learned_potential_A": [[-2.15, 6.51, 7.91], [-4.28, 6.31, 7.61], [-0.01, 8.48, 7.95], [-2.15, 4.26, 9.66], [-2.17, 6.36, 9.9], [-0.03, 6.33, 9.78], [-4.29, 4.28, 11.71], [-2.18, 4.26, 11.79], [-2.11, 6.39, 11.97], [-4.27, 6.38, 13.58], [-4.17, 4.25, 13.79], [-2.06, 8.51, 13.86], [-2.08, 6.42, 15.77], [-4.2, 6.39, 15.65], [0.05, 8.51, 15.92], [-2.14, 4.22, 17.63], [-2.03, 6.3, 17.92], [0.05, 6.39, 17.63], [-2.15, 10.77, 7.91], [-4.28, 10.56, 7.61], [-4.27, 4.22, 7.95], [-2.15, 8.52, 9.66], [-2.17, 10.62, 9.9], [-0.03, 10.59, 9.78], [-4.29, 8.53, 11.71], [-2.18, 8.51, 11.79], [-2.11, 10.64, 11.97], [-4.27, 10.64, 13.59], [-4.17, 8.51, 13.8], [-6.31, 4.25, 13.85], [-2.07, 10.61, 15.79], [-4.18, 10.64, 15.65], [-4.14, 4.24, 15.9], [-2.05, 8.47, 17.69], [-2.17, 10.58, 17.85], [-4.31, 2.16, 17.71], [-6.41, 6.51, 7.91], [-0.03, 2.05, 7.61], [-4.27, 8.48, 7.95], [-6.41, 4.26, 9.66], [-6.42, 6.36, 9.9], [-4.28, 6.33, 9.78], [-0.03, 0.02, 11.71], [-6.43, 4.26, 11.79], [-6.37, 6.39, 11.97], [-0.02, 2.13, 13.58], [-8.42, 4.26, 13.79], [-6.31, 8.51, 13.86], [-6.33, 6.41, 15.8], [0.05, 2.15, 15.65], [-4.2, 8.51, 15.93], [-6.32, 4.25, 17.64], [-6.25, 6.44, 17.86], [-4.09, 6.33, 17.7], [2.1, 6.51, 7.91], [-0.03, 6.31, 7.61], [-4.27, 12.73, 7.95], [2.1, 4.26, 9.66], [2.09, 6.36, 9.9], [-4.28, 10.59, 9.78], [-0.03, 4.28, 11.71], [2.08, 4.26, 11.79], [2.14, 6.39, 11.97], [-0.01, 6.38, 13.55], [0.08, 4.25, 13.79], [2.2, 8.51, 13.86], [2.19, 6.35, 15.77], [0.06, 6.38, 15.57], [0.0, 0.02, 15.9], [-6.34, 8.55, 17.69], [2.12, 6.48, 17.93], [-4.34, 10.69, 17.7], [-2.15, 2.26, 7.91], [-0.03, 10.56, 7.61], [-0.01, 4.22, 7.95], [2.1, 8.52, 9.66], [-2.17, 2.11, 9.9], [-0.03, 2.08, 9.78], [-0.03, 8.53, 11.71], [2.08, 8.51, 11.79], [-2.11, 2.13, 11.97], [-0.01, 10.64, 13.59], [0.09, 8.51, 13.79], [-2.06, 4.25, 13.86], [-2.07, 2.13, 15.83], [-4.17, 2.11, 15.65], [0.06, 4.26, 15.92], [2.26, 8.55, 17.63], [-2.08, 2.13, 18.05], [0.15, 2.09, 17.71], [-4.21, 3.2, 30.79], [-6.31, 6.9, 29.96], [-4.26, 5.87, 29.97], [-6.34, 4.26, 29.03], [-0.49, 10.65, 28.31], [-3.69, 4.26, 28.3], [-5.28, 6.39, 27.36], [-5.28, 3.73, 26.54], [-7.41, 4.8, 26.54], [-3.15, 5.33, 25.66], [-5.84, 5.33, 24.84], [-2.59, 11.7, 24.84], [-4.22, 3.2, 23.9], [-6.36, 6.89, 23.07], [-4.24, 5.83, 23.17], [-6.35, 4.26, 22.08], [-0.43, 10.68, 21.35], [-3.61, 4.29, 21.5], [-5.77, 6.51, 20.05], [-5.07, 3.98, 19.7], [-7.62, 4.53, 19.69], [0.04, 1.07, 30.79], [-2.05, 4.77, 29.96], [-0.0, 3.75, 29.97], [-2.09, 2.13, 29.03], [3.76, 8.52, 28.31], [0.57, 2.13, 28.3], [-1.03, 4.26, 27.36], [-1.02, 1.6, 26.54], [-3.16, 2.67, 26.54], [1.1, 3.2, 25.66], [-1.54, 3.19, 24.83], [1.62, 9.59, 24.83], [0.04, 1.06, 23.9], [-2.07, 4.82, 23.18], [0.03, 3.73, 23.07], [-2.09, 2.14, 22.13], [3.69, 8.49, 21.49], [0.51, 2.09, 21.35], [-0.51, 4.14, 20.07], [-1.18, 1.38, 19.73], [-2.99, 2.89, 19.73], [-2.08, 7.45, 30.79], [-4.18, 11.15, 29.96], [-2.13, 10.13, 29.97], [-4.22, 8.52, 29.03], [-2.62, 6.39, 28.31], [-1.56, 8.52, 28.3], [-3.15, 10.65, 27.36], [-3.15, 7.98, 26.54], [-5.29, 9.05, 26.54], [-1.03, 9.58, 25.66], [-3.66, 9.57, 24.82], [-4.77, 7.47, 24.82], [-2.09, 7.45, 23.91], [-4.19, 11.2, 23.17], [-2.08, 10.14, 23.07], [-4.22, 8.52, 22.14], [-2.68, 6.38, 21.52], [-1.59, 8.49, 21.4], [-2.65, 10.51, 20.04], [-3.31, 7.84, 19.77], [-5.12, 9.19, 19.78], [2.17, 5.32, 30.79], [0.08, 9.03, 29.96], [2.13, 8.0, 29.97], [0.04, 6.39, 29.03], [1.64, 4.27, 28.31], [2.7, 6.39, 28.3], [1.1, 8.52, 27.36], [1.11, 5.85, 26.54], [-1.03, 6.92, 26.54], [3.23, 7.45, 25.66], [0.54, 7.46, 24.84], [-0.46, 5.31, 24.84], [2.17, 5.33, 23.91], [0.05, 9.04, 23.07], [2.15, 7.96, 23.17], [0.03, 6.38, 22.11], [1.67, 4.28, 21.4], [2.75, 6.4, 21.52], [0.63, 8.61, 20.1], [1.28, 6.0, 19.73], [-1.19, 6.77, 19.73]], "relaxed_positions_A": [[-2.15, 6.51, 7.91], [-4.28, 6.31, 7.61], [-0.01, 8.48, 7.95], [-2.15, 4.26, 9.66], [-2.17, 6.36, 9.9], [-0.03, 6.33, 9.78], [-4.29, 4.28, 11.71], [-2.18, 4.26, 11.79], [-2.11, 6.39, 11.97], [-4.28, 6.39, 13.59], [-4.25, 4.25, 13.81], [-2.12, 8.52, 13.89], [-2.14, 6.41, 15.78], [-4.27, 6.39, 15.66], [0.03, 8.51, 15.94], [-2.19, 4.23, 17.67], [-2.08, 6.33, 17.96], [0.01, 6.39, 17.69], [-2.15, 10.77, 7.91], [-4.28, 10.56, 7.61], [-4.27, 4.22, 7.95], [-2.15, 8.52, 9.66], [-2.17, 10.62, 9.9], [-0.03, 10.59, 9.78], [-4.29, 8.53, 11.71], [-2.18, 8.51, 11.79], [-2.11, 10.64, 11.97], [-4.25, 10.64, 13.58], [-4.25, 8.51, 13.81], [-6.38, 4.25, 13.89], [-2.14, 10.62, 15.77], [-4.25, 10.64, 15.66], [-4.2, 4.25, 15.92], [-2.13, 8.48, 17.7], [-2.19, 10.59, 17.86], [-4.34, 2.16, 17.78], [-6.41, 6.51, 7.91], [-0.03, 2.05, 7.61], [-4.27, 8.48, 7.95], [-6.41, 4.26, 9.66], [-6.42, 6.36, 9.9], [-4.28, 6.33, 9.78], [-0.03, 0.02, 11.71], [-6.43, 4.26, 11.79], [-6.37, 6.39, 11.97], [-0.01, 2.13, 13.61], [-8.51, 4.26, 13.81], [-6.39, 8.5, 13.89], [-6.38, 6.41, 15.76], [-0.02, 2.14, 15.7], [-4.24, 8.51, 15.94], [-6.38, 4.26, 17.66], [-6.29, 6.44, 17.86], [-4.13, 6.37, 17.74], [2.1, 6.51, 7.91], [-0.03, 6.31, 7.61], [-4.27, 12.73, 7.95], [2.1, 4.26, 9.66], [2.09, 6.36, 9.9], [-4.28, 10.59, 9.78], [-0.03, 4.28, 11.71], [2.08, 4.26, 11.79], [2.14, 6.39, 11.97], [-0.01, 6.38, 13.57], [-0.01, 4.26, 13.82], [2.13, 8.51, 13.89], [2.13, 6.37, 15.77], [-0.01, 6.38, 15.62], [-0.05, 0.02, 15.92], [-6.38, 8.55, 17.69], [2.11, 6.44, 17.95], [-4.35, 10.67, 17.73], [-2.15, 2.26, 7.91], [-0.03, 10.56, 7.61], [-0.01, 4.22, 7.95], [2.1, 8.52, 9.66], [-2.17, 2.11, 9.9], [-0.03, 2.08, 9.78], [-0.03, 8.53, 11.71], [2.08, 8.51, 11.79], [-2.11, 2.13, 11.97], [-0.0, 10.64, 13.61], [0.01, 8.51, 13.82], [-2.13, 4.26, 13.88], [-2.13, 2.14, 15.89], [-4.24, 2.13, 15.7], [-0.02, 4.25, 15.95], [2.19, 8.54, 17.67], [-2.12, 2.13, 18.09], [0.12, 2.1, 17.78], [-4.24, 3.2, 30.85], [-6.33, 6.9, 30.02], [-4.28, 5.87, 30.03], [-6.37, 4.26, 29.09], [-0.51, 10.65, 28.37], [-3.71, 4.26, 28.36], [-5.3, 6.39, 27.42], [-5.3, 3.73, 26.6], [-7.44, 4.8, 26.6], [-3.18, 5.33, 25.72], [-5.86, 5.33, 24.88], [-2.62, 11.7, 24.88], [-4.25, 3.21, 23.97], [-6.39, 6.89, 23.11], [-4.27, 5.83, 23.19], [-6.37, 4.26, 22.12], [-0.45, 10.69, 21.4], [-3.62, 4.29, 21.51], [-5.84, 6.52, 20.05], [-5.08, 3.98, 19.7], [-7.66, 4.53, 19.71], [0.02, 1.07, 30.85], [-2.07, 4.77, 30.02], [-0.02, 3.75, 30.03], [-2.11, 2.13, 29.09], [3.74, 8.52, 28.37], [0.55, 2.13, 28.36], [-1.05, 4.26, 27.42], [-1.04, 1.6, 26.6], [-3.18, 2.67, 26.6], [1.08, 3.2, 25.72], [-1.57, 3.19, 24.87], [1.6, 9.59, 24.87], [0.03, 1.05, 23.97], [-2.09, 4.82, 23.21], [0.01, 3.72, 23.12], [-2.11, 2.14, 22.21], [3.64, 8.5, 21.51], [0.48, 2.09, 21.4], [-0.6, 4.15, 20.17], [-1.21, 1.39, 19.75], [-3.02, 2.87, 19.76], [-2.11, 7.45, 30.85], [-4.2, 11.15, 30.02], [-2.15, 10.13, 30.03], [-4.24, 8.52, 29.09], [-2.64, 6.39, 28.37], [-1.58, 8.52, 28.36], [-3.18, 10.65, 27.42], [-3.17, 7.98, 26.6], [-5.31, 9.05, 26.6], [-1.05, 9.58, 25.72], [-3.69, 9.57, 24.86], [-4.79, 7.46, 24.86], [-2.12, 7.46, 23.99], [-4.22, 11.2, 23.18], [-2.1, 10.14, 23.11], [-4.24, 8.52, 22.2], [-2.69, 6.41, 21.55], [-1.61, 8.5, 21.44], [-2.64, 10.51, 20.06], [-3.32, 7.85, 19.81], [-5.16, 9.18, 19.8], [2.15, 5.32, 30.85], [0.05, 9.03, 30.02], [2.1, 8.0, 30.03], [0.02, 6.39, 29.09], [1.61, 4.27, 28.37], [2.67, 6.39, 28.36], [1.08, 8.52, 27.42], [1.08, 5.86, 26.6], [-1.05, 6.92, 26.6], [3.21, 7.45, 25.72], [0.52, 7.46, 24.88], [-0.49, 5.31, 24.88], [2.14, 5.32, 23.99], [0.02, 9.05, 23.12], [2.12, 7.96, 23.21], [0.01, 6.38, 22.2], [1.64, 4.27, 21.44], [2.71, 6.37, 21.55], [0.65, 8.62, 20.19], [1.22, 5.98, 19.75], [-1.19, 6.8, 19.75]], "largest_force_eV_per_A": 0.074}, "run_times": ["structure search with the learned potential PET-MAD and D3 (174 atoms): 453 s on 16 vCPUs (AMD EPYC).", "r²SCAN+rVV10 relaxation of a slab in our DFT code, 7 runs (84 to 174 atoms): 74 to 1,058 s each on 16 vCPUs (AMD EPYC, Intel Xeon).", "r²SCAN+rVV10 single point of a slab in our DFT code, 3 runs (174 atoms): 343 to 401 s each on 60 vCPUs (Intel Xeon).", "r²SCAN+rVV10 single point of a slab in our DFT code, 4 runs (84 to 90 atoms): 52 to 188 s each on 16 vCPUs (AMD EPYC, Intel Xeon)."]}